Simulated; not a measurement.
{"material": "amorphous Al₂O₃ on Ge₇Sn", "family": "amorphous insulators on silicon, germanium and other cubic channels", "design": {"channel": "Ge7Sn", "host": "Al", "guest": null, "share": 0.5, "nitrogen": 0}, "what": "band alignment of amorphous Al₂O₃ and Ge₇Sn(001), as the mean of 10 stacks", "method": "A stack is periodic, with two abrupt interfaces on Ge₇Sn(001), and has no native oxide, interlayer or hydrogen. No fixed charge is added. The insulator has just enough extra anions to take the electrons of the faces' cut bonds. The channel is an unstrained, ordered cell of eight atoms, and not a random alloy. The insulator was melted and quenched between the faces by the learned potential PET-MAD, with every mass set to 25 u, under restraints that keep the channel whole, its back bonds free of anions, the anions apart and the film unpolarised. Then r²SCAN relaxed it for up to about eight steps at one k-point, with the channel's inner planes held, and lined up the two sides by the potentials at their atoms. The insulator's edges are medians over 6 cells of the glass alone, which PET-MAD quenched and r²SCAN relaxed. They are from PBE0 with 1/ε∞ of exact exchange, in one snapshot of PET-MAD's zero-point and 300 K vibrations. The channel's edges are HSE06's at r²SCAN's lattice, with the valence edge raised as spin–orbit coupling raises r²SCAN's. The code is our DFT code, but for the channel's lattice and spin–orbit shift and the glass's ε∞, which are VASP's. VASP is version 6.6.1, in our patched build r9 for the channel, and our patched build r10 for the permittivity. Stacks and cells of the glass are tested by their structures, with limits of our own, and those that fail are left out of the means. A stack fails if no chain of bonds leads through its insulator, if it holds a molecule of N₂, or if it partly crystallised. A cell of the glass fails for either of the last two reasons, and also counts as partly crystallised if neighbouring cations' bond-order vectors q₆ overlap by over 0.5 on average. One with a bond between two anions is also run in r²SCAN on 2×2×2 k-points, and fails unless it has a gap of at least 0.5 eV there. Any that fail several tests are counted under only one. The method's own check against measurements was made without these tests. PET-MAD gives forces in two ways, as the gradient of its energy and by a quicker direct prediction, which needn't agree with it. The glass alone was quenched with the gradient. The stacks, and the glasses in the method's own check against measurements, were quenched with the direct forces. On average, the middles of the stacks' films are 90% as dense as the glass. In 2 of the 10 stacks that count, the potential bends inside the channel as if that had lost electrons to the film. The optical permittivity is from r²SCAN in VASP.", "check_against_measurements": {"summary": "This method failed its check, against internal photoemission from one group on 12 channels and photoemission from seven groups on silicon. Between channels, a change in the insulator's conduction edge over the channel's valence edge was 0.68 eV off (root mean square), where 0.5 was allowed and predicting no change gives 0.70. A change of insulator was 0.69 eV off for electrons, against 0.64, and 0.87 for holes, against 0.92. Without silica, both were about twice as far off as predicting no change. Against internal photoemission, the conduction edges of insulators other than silica lay 0.5 eV too low on silicon, on average, and 0.5 eV too high on germanium. Barriers for holes were 0.7 eV too high on average, and Al₂O₃'s and HfO₂'s on silicon 0.9 to 2.3 eV too high. Nine of the alloy channels weren't compared, SiGe among them. The channel's gap, which the barrier for electrons subtracts, is unchecked, as are the density, the permittivity and the bonds.", "properties": {}}, "caveats": ["The potential feels no long-range field, and it sets where the ions near the interface end up, and so the interface's dipole. Melting eight pairs again in r²SCAN moved their mean barriers by up to 0.7 eV, and the standard errors leave that out.", "A stack has a gap if r²SCAN gives it over 0.3 eV at its one k-point. The others are averaged in, and the mean is unsound if they are the majority.", "By our own rule, a cell is partly crystallised if its cations' strongest Bragg peak is over half a perfect crystal's. Glassy ones have 0.15 to 0.4 of it, and some lie between.", "The hybrid's gaps of these glasses can miss those of real films by about 2 eV either way. Silica's is 9.9 eV against a measured 8.9 (Afanas'ev and Stesmans, 2000)."], "caution": "Some of these results are doubtful; see the notes after them.", "against_photoemission": "In this design's mean, the insulator's conduction edge over the channel's valence edge is 0.23 eV above one group's measured value, and the barrier for holes is 0.73 eV above what follows from that group's gap of the insulator.", "percent_of_stacks_with_a_gap": 90.0, "channel_gap_ev": 0.019, "values": {"electron_barrier_ev": 3.064, "hole_barrier_ev": 3.935, "insulator_gap_ev": 7.017, "density_g_cm3": 3.015, "optical_permittivity": 2.713}, "standard_errors_of_sampling": {"electron_barrier_ev": 0.116, "hole_barrier_ev": 0.14, "insulator_gap_ev": 0.082, "density_g_cm3": 0.067, "optical_permittivity": 0.039}, "standard_deviation_between_stacks_ev": 0.364, "with_the_glass_edges_from": {"r2scan": {"electron_barrier_ev": 2.27, "hole_barrier_ev": 2.035}, "hse06": {"electron_barrier_ev": 2.48, "hole_barrier_ev": 2.891}, "dielectric_dependent_pbe0_at_rest": {"electron_barrier_ev": 3.211, "hole_barrier_ev": 4.125}}, "tests_of_the_structures": {"stacks": {"calculated": 10, "passed": 10}, "cells_of_the_glass": {"calculated": 6, "passed": 6}}, "definitions": "The barrier for holes is the channel's valence edge less the insulator's, and that for electrons is the insulator's conduction edge less the channel's. By our own rule, the glass's valence edge passes over one filled level for every 20 anions, which in oxides usually puts it 0.2 to 0.7 eV under the highest, and with nitrogen can put it further. Its conduction edge passes over up to as many empty levels that are spread over fewer than ten atoms.", "notes_on_the_results": {"caveats": ["The channel has next to no gap in this calculation, and any that the real one has would lower the barrier for electrons."]}, "run_times": ["r²SCAN and HSE06 on the channel's crystal in our DFT code (8 atoms): 55 s on 16 vCPUs (Intel Xeon).", "melt and quench of the insulator on the channel with PET-MAD, 10 runs (264 atoms): 916 to 7,910 s each on 16 vCPUs (AMD EPYC, Intel Xeon).", "r²SCAN relaxation of the stack in our DFT code, 10 runs (264 atoms): 167 to 1,078 s each on 16 vCPUs (AMD EPYC, Intel Xeon).", "melt, quench and vibrations of the glass with PET-MAD, on its energy's gradient, 6 runs (125 atoms): 4,815 to 4,886 s each on 4 vCPUs (AMD EPYC).", "r²SCAN relaxation of the glass in our DFT code, 6 runs (125 atoms): 53 to 286 s each on 16 vCPUs (AMD EPYC).", "levels of the glass in our DFT code, once with HSE06 and twice with dielectric-dependent PBE0, 6 runs (125 atoms): 140 to 307 s each on 16 vCPUs (AMD EPYC, Intel Xeon)."]}